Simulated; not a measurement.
{"formula": "FePd4Au", "space_group": "Pmmm", "property": "relaxed structure and formation energy", "method": {"name": "r²SCAN", "program": "dft", "known_error": "On magnetic metals in our tests, it missed measured formation enthalpies by 0.08 eV per atom and volumes by 2% on average. Its competing phases and elements may have used any of our builds. Put on one zero, their energies agreed within 0.13 meV per atom in nine of ten, but about one magnetic run in fifty ended in another state."}, "notes": ["A learned potential took the relaxation's first steps, and DFT finished it. No distortion of lower symmetry was looked for, except any that an order of spins or orbitals brings, so the crystal may be unstable against one.", "The values with spin–orbit coupling rest on a further run, with no atom moved and the spins started along c. All the others leave it out.", "The hull is built from a list of measured and predicted phases of these elements, in the same method. Most of those were relaxed by a learned potential and then loosely by DFT, which in a few left the potential's cell as it was.", "In our tests the cohesive energies of 22 transition metals missed by 0.4 eV per atom on average, and a compound carries its elements' errors in proportion.", "The states at the Fermi level are averaged over about 0.1 eV.", "A label such as Pd1 counts that element's sites, in the structure's order.", "The formation energy is relative to ferromagnetic bcc Fe, fcc Pd (ferromagnetic in r²SCAN, unlike the real metal; the moments lower that metal by about 10 meV per Pd atom) and fcc Au.", "Our list of phases has no other structure of this formula, so none was compared.", "r²SCAN puts the magnetic metals Cr, Fe and Co too low in energy beside many of their compounds, so one that has been made can seem unstable, most of all where that element is among its competing phases. In our tests, the formation energies of CoSb, Co₂P, Zr₂Co, HfCo₂, FeGe, FeSi and Cr₃Si lay about 0.1 to 0.2 eV per atom above measured ones, but those of Pt's alloys with Cr or Fe (CrPt₃, FePt, FePt₃ and Fe₃Pt) lay about as far below.", "r²SCAN can give a metal moments that are too large, or that the real one lacks, and can choose the wrong order."], "structure": {"cell": {"a": 2.801, "b": 3.817, "c": 8.418}, "sites": [["Fe", "1a", 0, 0, 0], ["Pd", "2q", 0, 0, 0.3229], ["Pd", "2t", 0.5, 0.5, 0.1561], ["Au", "1h", 0.5, 0.5, 0.5]], "relaxed_in": "r²SCAN", "before_relaxation": {"source": "a calculated one from the Alexandria database", "space_group": "Pmmm", "cell": {"a": 2.803, "b": 3.89, "c": 8.464}, "sites": [["Fe", "1a", 0, 0, 0], ["Pd", "2q", 0, 0, 0.3225], ["Pd", "2t", 0.5, 0.5, 0.1562], ["Au", "1h", 0.5, 0.5, 0.5]]}}, "values": {"formation_energy_eV_per_atom": -0.12, "energy_above_hull_meV_per_atom": 27, "cohesive_energy_eV_per_atom": 4.2, "band_gap_eV": 0.0, "states_at_fermi_level_per_eV_per_atom": 0.53, "unenhanced_sommerfeld_coefficient_mJ_per_K2_per_mol_of_atoms": 1.24, "density_g_per_cm3": 12.52, "volume_Å3_per_atom": 15.0, "magnetic_order": "ferromagnetic", "kind_of_order_is_decided_in_this_method": true, "net_moment_μB_per_formula_unit": 4.28, "formation_energy_with_spin_orbit_eV_per_atom": -0.123, "band_gap_with_spin_orbit_eV": 0.0, "states_at_fermi_level_with_spin_orbit_per_eV_per_atom": 0.54, "dimensions_of_bonding": 3, "is_polar": false, "nearest_neighbours_Å": {"Pd–Pd": 2.63, "Fe–Pd": 2.71, "Pd–Au": 2.8}, "neighbours": {"Fe": "10 Pd (8 at 2.71 and 2 at 2.72 Å) and 2 Fe at 2.80 Å [cuboctahedron]", "Pd1": "1 Fe at 2.72 Å, 7 Pd (4 at 2.75, 2 at 2.80 and 1 at 2.98 Å) and 4 Au at 2.80 Å [cuboctahedron]", "Pd2": "7 Pd (1 at 2.63, 4 at 2.75 and 2 at 2.80 Å), 4 Fe at 2.71 Å and 1 Au at 2.89 Å [cuboctahedron]", "Au": "10 Pd (8 at 2.80 and 2 at 2.89 Å) and 2 Au at 2.80 Å [cuboctahedron]"}, "lowest_mixture_of_other_formulas": [{"formula": "Fe2Pd7", "space_group": "Fmmm", "share_of_atoms": 0.6, "formation_energy_eV_per_atom": -0.157, "structure_is_by_analogy": true}, {"formula": "FePd4Au3", "space_group": "P4/mmm", "share_of_atoms": 0.267, "formation_energy_eV_per_atom": -0.139, "structure_is_by_analogy": true}, {"formula": "PdAu", "space_group": "I4_1/amd", "share_of_atoms": 0.133, "formation_energy_eV_per_atom": -0.111, "structure_is_from": "our own calculations"}], "energy_above_that_mixture_meV_per_atom": 27}, "run_times": {"relaxation_and_ground_state": ["The learned potential PET-OMat, first guess at the structure, which DFT may not use (6 atoms): 7 s on 4 vCPUs (Intel Xeon).", "r²SCAN single point, 18 runs: from 13 s (6 atoms, 324 k-points, spin-polarised, light settings) to 58 s (6 atoms, 936 k-points, spin-polarised) on 4 vCPUs (Intel Xeon), summing to 8.9 min.", "r²SCAN single point, 5 runs (spin-polarised): from 13 s (12 atoms, 468 k-points) to 43 s (24 atoms, 240 k-points) on 16 vCPUs (AMD EPYC), summing to 1.8 min.", "r²SCAN relaxation, 3 runs (spin-polarised): from 9 s (6 atoms, 420 k-points, 6 steps) to 60 s (24 atoms, 120 k-points, 5 steps) on 16 vCPUs (AMD EPYC), summing to 98 s.", "r²SCAN single point with band energies (6 atoms, 936 k-points, bands at 422 k-points, spin-polarised): 17 s on 16 vCPUs (AMD EPYC).", "r²SCAN single point with density of states (6 atoms, 216 k-points, 1,728-point k-mesh for the density of states, spin-polarised): 7 s on 16 vCPUs (AMD EPYC).", "r²SCAN+SOC single point with density of states (6 atoms, 216 k-points, 1,728-point k-mesh for the density of states): 21 s on 16 vCPUs (AMD EPYC).", "Together these used 1.7 vCPU-hours."]}}